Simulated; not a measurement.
{"formula": "SrCaGa4O8", "space_group": "Imm2", "property": "refractive index and optical absorption", "method": {"name": "r²SCAN by independent particles, moved to HSE06's gap, without excitons, local fields, phonons or spin–orbit coupling", "program": "dft", "known_error": "In our tests on 54 crystals with direct gaps over 1.2 eV, it missed the refractive index measured below the gap by 3% on average, while Abbe numbers were about a quarter too high, and absorption near the edge was often only half the measured."}, "notes": ["The remaining notes are on the crystal's structure and ground state.", "The gap in r²SCAN is typically 20 to 30% too narrow, by our tests."], "structure": {"cell": {"a": 8.135, "b": 9.25, "c": 5.165}, "sites": [["Sr", "2a", 0, 0, 0], ["Ca", "2b", 0, 0.5, 0.4886], ["Ga", "8e", 0.2153, 0.1641, 0.4809], ["O", "4c", 0.3141, 0, 0.3429], ["O", "4d", 0, 0.1611, 0.3859], ["O", "8e", 0.231, 0.16, 0.8367]], "relaxed_in": "r²SCAN", "starting_structure": "a calculated one from the Open Quantum Materials Database"}, "values": {"refractive_index_at_long_wavelengths": 1.76, "electronic_permittivity": 3.08, "refractive_index_at_589_nm": 1.78, "refractive_index_at_589_nm_by_polarisation": {"along a": 1.75, "along b": 1.8, "along c": 1.79}, "birefringence_at_long_wavelengths": 0.042, "birefringence_at_589_nm": 0.046, "abbe_number": 39, "onset_of_direct_absorption_at_1_per_μm_eV": 4.51, "onset_above_band_gap_eV": 0.14, "onset_of_direct_absorption_at_10_per_μm_eV": 5.3, "direct_absorption_at_589_nm_per_μm": 0, "efficiency_of_an_ideal_solar_cell_0.5_μm_thick_by_direct_absorption_percent": 0.0}, "ground_state": {"method": "r²SCAN", "program": "dft", "energy_above_hull_meV_per_atom": 64, "magnetic_order": "none"}, "notes_on_the_results": {"notes": ["Every transition is moved up by 1.09 eV, which makes the least direct gap 4.39 eV, as in HSE06. That is also its band gap, to within 0.02 eV.", "The transition across r²SCAN's least direct gap, at Γ, is allowed: its Kane energy 2|p|²/m is 1.06 eV, as a mean over polarisations (0.00 along a, 3.2 along b and 0.00 along c).", "Some polarisation reaches 1 per μm at 4.41 eV, and at 4.74 eV all of them do, a spread of 0.33 eV. By axis, it is first reached at 4.61 eV along a, 4.41 eV along b and 4.74 eV along c.", "Up to 11 eV, the mean ε₂, smoothed by 0.1 eV, has peaks of 2.8 at 8.6 eV and 3.0 at 10.4 eV.", "The onsets share the error of HSE06's gap. In our tests on crystals other than halides to which it gave 4 to 6 eV, HSE06 missed 14 measured band gaps by 0.4 eV on average, nearly always too narrow, and 28 edges of absorption by as much, either way."]}, "run_times": {"this_property": ["HSE06 single point (14 atoms, 32 k-points): 13 s on 16 vCPUs (AMD EPYC).", "r²SCAN single point with independent-particle optics (14 atoms, 96 k-points, 48-point k-mesh for the optics, 113 bands, k·p interpolation between the k-points): 75 s on 4 vCPUs (AMD EPYC).", "r²SCAN single point with independent-particle optics (14 atoms, 96 k-points, 1 k-point for the optics, 33 empty bands): 27 s on 4 vCPUs (AMD EPYC).", "Together these used 10 vCPU-minutes."]}}